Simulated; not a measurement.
{"formula": "La6GeSb5", "space_group": "C2/m", "property": "plasma frequency and Fermi velocity", "method": {"name": "r²SCAN+rVV10", "program": "The DFT code and BoltzTraP2 26.3.1", "known_error": "In our tests on 28 metals, its plasma frequencies missed the measured ones by 13% in the median and were mostly too high, most of all in the magnets Fe and FeSn, at 1.7 and 2.6 times the measured."}, "notes": ["BoltzTraP2 interpolated the bands from 424 irreducible k-points. The sums over the Fermi surface are at 300 K, without spin–orbit coupling. The plasma frequency is Drude's, unscreened. All electrons are taken to have one mean free path λ, which isn't calculated. Correlations that make electrons heavier are left out."], "values": {"plasma_frequency_eV": 2.48, "rms_fermi_velocity_1e5_m_per_s": 3.8, "resistivity_times_mean_free_path_1e-16_ohm_m2": 33.0, "lowest_plasma_frequency_eV": 2.43, "highest_plasma_frequency_eV": 2.55, "resistivity_times_mean_free_path_along_best_axis_1e-16_ohm_m2": 31.0, "resistivity_times_mean_free_path_along_worst_axis_1e-16_ohm_m2": 34.9}, "structure": {"cell": {"a": 7.947, "b": 13.743, "c": 7.937, "beta": 109.6}, "sites": [["La", "4i", 0.2434, 0, 0.7534], ["La", "8j", 0.2443, 0.1629, 0.2443], ["Ge", "2a", 0, 0, 0], ["Sb", "2d", 0, 0.5, 0.5], ["Sb", "4g", 0, 0.334, 0], ["Sb", "4h", 0, 0.1704, 0.5]], "relaxed_in": "r²SCAN+rVV10", "starting_structure": "a calculated one from the Alexandria database"}, "ground_state": {"method": "r²SCAN+rVV10", "program": "dft", "energy_above_hull_meV_per_atom": 55, "magnetic_order": "none"}, "notes_on_the_results": {"notes": ["The plasma frequency is 2.55 eV at 10° from [101], 2.47 at 10° from [10−1] and 2.43 along b, with a root mean square of 2.48. On their own k-mesh, these sums have 0.56 states per eV and atom at the Fermi level.", "The resistivity times λ is 31.0 × 10⁻¹⁶ Ω m² at 18° from the normal to the ab plane, 33.4 at 18° from a and 34.9 along b, with a harmonic mean of 33.0."]}, "run_times": {"this_property": ["r²SCAN+rVV10 single point with band energies, 5 runs (12 atoms, 5×5×5 k-mesh): from 23 s (bands at 64 k-points) to 58 s (bands at 424 k-points) on 16 vCPUs (AMD EPYC), summing to 3.1 min.", "BoltzTraP2, band interpolation and Boltzmann transport, 3 runs (12 atoms): from 3 s (6 bands, 64 irreducible k-points) to 4 s (8 bands, 424 irreducible k-points) on 4 vCPUs (AMD EPYC), summing to 10 s.", "Together these used 50 vCPU-minutes."]}}